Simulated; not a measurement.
{"formula": "MgIn2O4", "space_group": "Cm", "property": "relaxed structure and formation energy", "method": {"name": "r²SCAN", "program": "dft", "known_error": "On oxides and halides in our tests, it missed measured formation enthalpies by 0.07 eV per atom and volumes by 1% on average. Its competing phases and elements may have used any of our builds. Put on one zero, their energies agreed within 0.13 meV per atom in nine of ten, but about one magnetic run in fifty ended in another state."}, "notes": ["A learned potential took the relaxation's first steps, and DFT finished it. No distortion of lower symmetry was looked for, except any that an order of spins or orbitals brings, so the crystal may be unstable against one.", "The hull is built from a list of measured and predicted phases of these elements, in the same method. Most of those were relaxed by a learned potential and then loosely by DFT, which in a few left the potential's cell as it was.", "A label such as Mg1 counts that element's sites, in the structure's order.", "The formation energy is relative to hcp Mg, tetragonal In and O₂ molecules.", "The relaxed crystal is itself among the listed phases, one from the Materials Project.", "The gap of an oxide of Zn, Cd, In or tetravalent Sn in r²SCAN is often half the real one."], "values": {"formation_energy_eV_per_atom": -2.136, "energy_above_hull_meV_per_atom": 35, "cohesive_energy_eV_per_atom": 4.69, "band_gap_eV": 1.96, "gap_is_direct": true, "least_direct_gap_eV": 1.96, "density_g_per_cm3": 6.01, "volume_Å3_per_atom": 12.56, "magnetic_order": "none", "dimensions_of_bonding": 3, "is_polar": true, "nearest_neighbours_Å": {"Mg–O": 2.01, "In–O": 2.05}, "neighbours": {"Mg1, Mg2, Mg4, Mg5, Mg6, Mg7, Mg8, Mg9 and Mg10": "6 O at 2.10 to 2.17 Å [MgO₆ octahedron, angles 85 to 95°]", "Mg3": "4 O (1 at 2.01, 2 at 2.03 and 1 at 2.04 Å) [MgO₄ tetrahedron]", "In1, In2, In3, In5, In6, In7, In8, In9 and In10": "4 O at 2.05 to 2.09 Å [InO₄ tetrahedron, angles 104 to 115°]", "In4, In11, In12, In13, In14 and In15": "6 O at 2.15 to 2.21 Å [InO₆ octahedron, angles 83 to 96°]", "O1 and O30": "2 Mg at 2.03 to 2.17 Å and 2 In at 2.15 to 2.17 Å", "O2, O3, O4, O5, O7, O8, O9, O10, O12, O13, O14, O15, O16, O17, O18, O19, O20 and O27": "3 In at 2.05 to 2.20 Å and 1 Mg at 2.10 to 2.13 Å", "O6": "1 Mg at 2.01 Å and 3 In (1 at 2.17 and 2 at 2.19 Å)", "O11": "4 In (1 at 2.09, 2 at 2.18 and 1 at 2.21 Å)", "O21, O22, O23, O24, O25, O26, O28 and O29": "2 In at 2.07 to 2.16 Å and 2 Mg at 2.10 to 2.13 Å"}, "shortest_distances_of_other_pairs_Å": {"Mg–In": 3.08, "Mg–Mg": 3.11, "In–In": 3.12}, "lowest_mixture_of_other_formulas": [{"formula": "In2O3", "space_group": "Ia-3", "share_of_atoms": 0.714, "formation_energy_eV_per_atom": -1.851, "structure_is_from": "the Materials Project"}, {"formula": "MgO", "space_group": "Fm-3m", "share_of_atoms": 0.286, "formation_energy_eV_per_atom": -2.973, "structure_is_from": "the Materials Project"}], "energy_above_that_mixture_meV_per_atom": 35}, "structure": {"cell": {"a": 10.82, "b": 6.356, "c": 25.833, "beta": 98.26}, "sites": [["Mg", "2a", 0, 0, 0], ["Mg", "2a", 0.002, 0, 0.4984], ["Mg", "2a", 0.0722, 0, 0.7251], ["Mg", "2a", 0.1995, 0, 0.5983], ["Mg", "2a", 0.2004, 0, 0.0998], ["Mg", "2a", 0.4008, 0, 0.1996], ["Mg", "2a", 0.6013, 0, 0.2993], ["Mg", "2a", 0.5995, 0, 0.8013], ["Mg", "2a", 0.8017, 0, 0.399], ["Mg", "2a", 0.7997, 0, 0.9007], ["In", "2a", 0.1275, 0, 0.8735], ["In", "2a", 0.2729, 0, 0.3254], ["In", "2a", 0.3309, 0, 0.4736], ["In", "2a", 0.4019, 0, 0.7017], ["In", "2a", 0.4711, 0, 0.9265], ["In", "2a", 0.5287, 0, 0.0736], ["In", "2a", 0.6737, 0, 0.5247], ["In", "2a", 0.7327, 0, 0.6757], ["In", "2a", 0.8719, 0, 0.1257], ["In", "2a", 0.9296, 0, 0.2732], ["In", "4b", 0.0518, 0.25, 0.399], ["In", "4b", 0.1508, 0.2501, 0.1995], ["In", "4b", 0.2497, 0.2496, 1], ["In", "4b", 0.3491, 0.2505, 0.8009], ["In", "4b", 0.4545, 0.2544, 0.5988], ["O", "2a", 0.052, 0, 0.6454], ["O", "2a", 0.0634, 0, 0.1503], ["O", "2a", 0.1395, 0, 0.4487], ["O", "2a", 0.1483, 0, 0.9551], ["O", "2a", 0.2525, 0, 0.2443], ["O", "2a", 0.2565, 0, 0.7516], ["O", "2a", 0.3372, 0, 0.0496], ["O", "2a", 0.3528, 0, 0.5552], ["O", "2a", 0.451, 0, 0.8453], ["O", "2a", 0.4645, 0, 0.3498], ["O", "2a", 0.5421, 0, 0.6475], ["O", "2a", 0.5492, 0, 0.155], ["O", "2a", 0.6535, 0, 0.4437], ["O", "2a", 0.6625, 0, 0.9509], ["O", "2a", 0.7382, 0, 0.2491], ["O", "2a", 0.7463, 0, 0.7557], ["O", "2a", 0.8514, 0, 0.0447], ["O", "2a", 0.865, 0, 0.5488], ["O", "2a", 0.9357, 0, 0.8505], ["O", "2a", 0.9502, 0, 0.3545], ["O", "4b", 0.0055, 0.2743, 0.2482], ["O", "4b", 0.0986, 0.2253, 0.5499], ["O", "4b", 0.1045, 0.2256, 0.0487], ["O", "4b", 0.1974, 0.2742, 0.3508], ["O", "4b", 0.2041, 0.2753, 0.8495], ["O", "4b", 0.2965, 0.2259, 0.1513], ["O", "4b", 0.3042, 0.2287, 0.6462], ["O", "4b", 0.3957, 0.274, 0.9519], ["O", "4b", 0.4064, 0.2737, 0.4477], ["O", "4b", 0.4963, 0.2367, 0.7521]], "relaxed_in": "r²SCAN", "before_relaxation": {"source": "a calculated one from the Materials Project", "space_group": "Cm", "cell": {"a": 10.982, "b": 6.43, "c": 26.203, "beta": 98.11}, "sites": [["Mg", "2a", 0, 0, 0], ["Mg", "2a", 0, 0, 0.4997], ["Mg", "2a", 0.0731, 0, 0.7253], ["Mg", "2a", 0.1972, 0, 0.5995], ["Mg", "2a", 0.2, 0, 0.1], ["Mg", "2a", 0.4, 0, 0.2], ["Mg", "2a", 0.6, 0, 0.3], ["Mg", "2a", 0.6001, 0, 0.8005], ["Mg", "2a", 0.8, 0, 0.4], ["Mg", "2a", 0.8, 0, 0.9001], ["In", "2a", 0.1277, 0, 0.8738], ["In", "2a", 0.2721, 0, 0.3259], ["In", "2a", 0.3281, 0, 0.4743], ["In", "2a", 0.4011, 0, 0.7021], ["In", "2a", 0.4722, 0, 0.926], ["In", "2a", 0.5278, 0, 0.0741], ["In", "2a", 0.6718, 0, 0.5256], ["In", "2a", 0.7286, 0, 0.6757], ["In", "2a", 0.8721, 0, 0.1259], ["In", "2a", 0.9279, 0, 0.2741], ["In", "4b", 0.0501, 0.2499, 0.4], ["In", "4b", 0.15, 0.25, 0.2], ["In", "4b", 0.25, 0.2499, 1], ["In", "4b", 0.3501, 0.2501, 0.8006], ["In", "4b", 0.4517, 0.2546, 0.5995], ["O", "2a", 0.0513, 0, 0.6457], ["O", "2a", 0.0635, 0, 0.1504], ["O", "2a", 0.1367, 0, 0.4499], ["O", "2a", 0.1479, 0, 0.9554], ["O", "2a", 0.2521, 0, 0.2447], ["O", "2a", 0.2568, 0, 0.7514], ["O", "2a", 0.3365, 0, 0.0499], ["O", "2a", 0.3489, 0, 0.556], ["O", "2a", 0.4523, 0, 0.845], ["O", "2a", 0.4635, 0, 0.3504], ["O", "2a", 0.5389, 0, 0.648], ["O", "2a", 0.548, 0, 0.1555], ["O", "2a", 0.652, 0, 0.4446], ["O", "2a", 0.6635, 0, 0.9504], ["O", "2a", 0.7366, 0, 0.2499], ["O", "2a", 0.7476, 0, 0.7555], ["O", "2a", 0.8521, 0, 0.0447], ["O", "2a", 0.8626, 0, 0.5498], ["O", "2a", 0.9363, 0, 0.8501], ["O", "2a", 0.948, 0, 0.3555], ["O", "4b", 0.0043, 0.2738, 0.2487], ["O", "4b", 0.0965, 0.2263, 0.5511], ["O", "4b", 0.1043, 0.2262, 0.0487], ["O", "4b", 0.1959, 0.2737, 0.3515], ["O", "4b", 0.2044, 0.2745, 0.8489], ["O", "4b", 0.2959, 0.2262, 0.1516], ["O", "4b", 0.3022, 0.2292, 0.6471], ["O", "4b", 0.3959, 0.2738, 0.9516], ["O", "4b", 0.4043, 0.2738, 0.4488], ["O", "4b", 0.4981, 0.2353, 0.7522]]}}, "notes_on_the_results": {"notes": ["Through its 4 to 6 O, each Mg shares edges with 0 to 2 Mg and 0 to 5 In, and corners with 0 to 3 Mg (Mg–O–Mg 125 to 126°) and 4 to 9 In. Through its 4 to 6 O, each In shares edges with 0 to 4 Mg and 0 to 4 In, and corners with 0 to 6 Mg and 3 to 9 In (In–O–In 118 to 122°).", "Another structure of this formula, one from the Materials Project in space group Imma, lies 2 meV per atom below the crystal, which counts as a tie, and has nearly the same volume.", "No moments survive from a start with parallel spins.", "The band gap is direct, at Γ."]}, "run_times": {"relaxation_and_ground_state": ["The learned potential PET-MAD, first guess at the structure, which DFT may not use (70 atoms): 22 s on 4 vCPUs (Intel Xeon).", "r²SCAN single point, 2 runs (70 atoms): 32 s (15 k-points, spin-polarised) and 34 s (48 k-points) on 16 vCPUs (AMD EPYC).", "r²SCAN relaxation (70 atoms, 15 k-points, 5 steps): 25 s on 16 vCPUs (AMD EPYC).", "r²SCAN single point with band energies, 2 runs (70 atoms, 15 k-points): 29 s (bands at 12 k-points) and 61 s (bands at 36 k-points) on 16 vCPUs (AMD EPYC).", "Together these used 50 vCPU-minutes."]}}